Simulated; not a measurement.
{"material": "amorphous SiO₂/largely crystalline HfO₂ with an oxide layer of 50% Ra and 50% Yb", "family": "dipole layers between amorphous silica and largely crystalline hafnia", "design": {"dopant": "Yb", "codopant": "Ra", "share": 50}, "added_cations_1e14_per_cm2": {"Ra": 3.63, "Yb": 3.63}, "method": "Learned potentials made this structure. NEP89 quenched the two films, and PET-MAD relaxed them, and then, with every mass set to 25 u, melted the middle of the stack at 5000 K, held it at 3200 K for 4.5 ps, cooled it to 1400 K in 9 ps and then to 100 K, and relaxed it. r²SCAN in VASP at 420 eV (PAW, Γ point, dipole correction) then relaxed it for up to 12 steps, towards 0.12 eV/Å. Atoms tagged 0 stayed where the potentials put them, and those tagged 2 moved as one body. A threshold shift is the vacuum step of a blank, which is the same stack with a layer of HfO₂, less this stack's. The learned potential is poor for open 4f shells, so it melted Lu in place of Yb, and only the DFT relaxation tells the two apart. There Yb is trivalent, with its 4f electrons held in the core, so their levels are left out of the gap. Our DFT code has no PAW file of Eu, Gd or Yb with 4f in the core, so VASP calculated these cells. The undoped ones are our DFT code's.", "check_against_measurements": "This method missed its check: for six elements, differences between mean shifts were 0.32 V off, where 0.25 was allowed and predicting no change gives 0.44. That supports a large change's direction, and not its size. The other quantities are unchecked. No measured shift was compared for Ra. No measured shift was compared for Yb.", "limits": "There is no silicon channel, gate metal or fixed charge, and the layer was put at the interface by hand. The potentials have no explicit long-range electrostatics. PET-MAD's energies favour large dipoles more than r²SCAN's do, so it probably exaggerates differences between layers. The slab's free faces can set its gap. The melt's height is fixed by an assumed volume for each oxide, which the added thickness mostly repeats.", "note": "This is one small glass. Its step scatters from glass to glass by 0.6 to 1.2 V, depending on the layer, so only the mean of many is a prediction. A state's shares are of its weight inside VASP's PAW spheres, and another division would give other shares.", "zero_of_the_shifts": "The blank only adds HfO₂ to HfO₂, which should shift nothing, yet its vacuum step lies 0.26 ± 0.05 V from that of the stack with no layer, for an unknown cause. So the zero of these shifts is unsure by about that much, and those from the blank were mostly more negative than the measured ones.", "threshold_shift_of_all_cells_V": {"mean": -0.791, "standard_error": 0.085, "cells": 128, "mean_from_the_stack_with_no_layer": -0.526}, "r2SCAN": {"vacuum_step_hafnia_less_silica_eV": -0.163, "slab_gap_eV": 3.691, "highest_filled_state_shares": {"Si": 0.0, "O": 0.87, "Hf": 0.05, "Yb": 0.06, "Ra": 0.02}, "lowest_empty_state_shares": {"Si": 0.23, "O": 0.44, "Hf": 0.17, "Yb": 0.13, "Ra": 0.04}, "threshold_shift_V": -1.23, "largest_force_left_eV_per_angstrom": 0.122, "dopants": {"Ra": {"effective_coordination_number": 6.37, "oxygen_bond_angstrom": 2.84, "share_of_its_oxygens_on_Si": 0.12, "share_of_its_oxygens_on_Hf": 0.81}, "Yb": {"effective_coordination_number": 4.93, "oxygen_bond_angstrom": 2.169, "share_of_its_oxygens_on_Si": 0.4, "share_of_its_oxygens_on_Hf": 0.47}}, "Si_O_Si_bridges": 46, "oxygens_on_one_Si": 4, "O_O_bonds": 0}, "structure_from_the_learned_potentials": {"cell_angstrom": [10.5, 10.5, 29.0], "elements": "Si O O O O O O O O O Si Si O Si O O O O O Si O O Si Si Si O O Si O O O O O Si Si Si Si O O O Si O Si O O Si O Si O O O O O O O Si Si O O Si O Si Si O O Si O O O O O Si Hf Hf O Hf Hf O O O Hf O Hf O O O O O O O O O O O Hf Hf O O O O O O O O O O O Hf O O O Hf O Hf Hf O Hf O O Hf O Hf Hf O O Hf O O Hf O O Hf Hf O Hf O O O Hf O Hf O O Hf O O Yb O O O O Ra Yb O O Yb Ra Ra O Yb Ra O", "tags": "010010000000111110100001100110100011110101010110101010110010011000011110111212122212222222211122112221121221121212111212122211122111212111121221111111111111111111", "positions_angstrom": [[1.001, 0.464, 6.008], [0.722, 9.255, 9.715], [0.733, 9.462, 5.382], [10.414, 1.648, 5.667], [2.407, 8.472, 11.546], [9.079, 9.995, 8.346], [3.467, 5.588, 7.221], [7.79, 6.24, 5.02], [2.524, 7.428, 5.395], [0.857, 7.606, 7.333], [3.625, 1.691, 6.472], [9.263, 5.832, 5.603], [8.799, 1.423, 12.069], [3.47, 7.435, 12.221], [6.179, 1.736, 11.976], [8.193, 6.337, 11.299], [7.724, 3.828, 11.83], [1.061, 4.887, 7.57], [0.47, 10.274, 12.156], [0.24, 6.236, 7.963], [2.949, 3.075, 6.959], [9.174, 3.035, 7.7], [0.988, 7.881, 5.731], [7.264, 5.097, 10.829], [4.021, 4.702, 10.737], [4.939, 6.402, 5.072], [7.831, 2.153, 5.642], [10.412, 1.249, 11.644], [10.457, 6.26, 9.626], [4.55, 7.909, 7.152], [4.739, 1.752, 9.876], [6.599, 3.22, 7.7], [0.977, 0.293, 7.614], [2.572, 4.368, 7.833], [7.588, 2.234, 11.38], [0.053, 10.473, 8.892], [9.876, 6.361, 11.193], [7.156, 9.108, 10.24], [10.41, 6.859, 5.011], [3.342, 5.988, 11.433], [3.802, 6.824, 6.187], [7.777, 2.229, 9.805], [9.294, 2.764, 6.076], [7.92, 4.798, 9.387], [5.089, 1.95, 5.804], [5.606, 8.526, 10.443], [3.162, 4.316, 9.389], [7.906, 3.385, 8.677], [0.645, 2.389, 12.465], [3.947, 0.714, 7.706], [4.98, 8.044, 11.866], [9.305, 6.053, 7.227], [10.47, 1.187, 10.003], [6.349, 5.993, 7.182], [10.38, 5.341, 12.365], [4.592, 1.868, 11.473], [7.565, 9.588, 8.676], [6.233, 4.165, 5.246], [10.343, 7.824, 11.76], [6.339, 5.727, 5.576], [6.504, 0.295, 8.45], [4.958, 0.467, 8.913], [0.907, 8.945, 11.278], [2.498, 0.951, 5.56], [7.126, 8.416, 7.657], [6.422, 2.822, 6.113], [9.533, 4.225, 5.351], [5.658, 4.962, 10.72], [5.601, 7.218, 9.467], [3.94, 3.383, 11.736], [4.617, 9.65, 9.805], [5.906, 7.376, 7.888], [2.065, 4.012, 19.353], [8.823, 3.365, 19.789], [10.293, 6.96, 19.358], [8.899, 7.084, 23.561], [7.408, 5.26, 16.507], [1.895, 8.338, 21.976], [1.885, 6.066, 18.665], [1.899, 0.363, 22.171], [3.648, 9.75, 22.46], [5.398, 8.338, 21.978], [10.182, 2.676, 16.399], [0.151, 5.934, 23.984], [3.648, 3.127, 23.931], [8.898, 5.611, 22.175], [0.148, 8.374, 23.933], [5.396, 3.087, 21.975], [7.144, 3.126, 23.93], [7.148, 8.376, 23.936], [3.649, 0.687, 23.985], [3.658, 3.762, 18.079], [8.078, 9.287, 15.138], [1.062, 3.944, 17.461], [3.648, 4.499, 22.46], [0.148, 9.748, 22.463], [7.389, 4.187, 14.877], [6.868, 7.087, 19.825], [0.149, 3.125, 23.929], [7.147, 0.686, 23.989], [1.899, 3.088, 21.975], [0.158, 9.413, 20.343], [0.141, 4.257, 20.233], [3.649, 5.936, 23.987], [5.515, 8.733, 17.787], [8.897, 8.338, 21.978], [5.4, 0.362, 22.171], [5.495, 5.458, 19.703], [1.749, 9.15, 18.325], [5.397, 5.613, 22.172], [3.796, 4.442, 20.409], [7.148, 9.749, 22.465], [2.987, 7.201, 13.731], [1.9, 7.083, 23.558], [8.185, 0.432, 18.755], [4.017, 1.85, 15.137], [0.816, 0.41, 19.026], [8.897, 0.362, 22.176], [8.962, 4.086, 17.766], [5.399, 1.834, 23.558], [9.735, 1.505, 19.768], [8.898, 1.834, 23.56], [5.398, 7.084, 23.561], [7.146, 5.937, 23.985], [7.071, 0.184, 17.194], [7.37, 8.49, 16.725], [3.748, 9.715, 20.324], [0.149, 0.686, 23.985], [1.899, 1.835, 23.558], [9.082, 2.037, 14.911], [4.105, 7.035, 19.605], [5.313, 8.62, 19.747], [7.147, 4.5, 22.46], [8.739, 8.954, 18.256], [0.149, 4.499, 22.459], [7.297, 2.134, 19.165], [7.171, 4.479, 20.381], [10.073, 0.786, 17.429], [8.692, 7.938, 19.949], [1.901, 5.613, 22.168], [1.707, 7.838, 19.754], [3.644, 8.377, 23.93], [8.897, 3.088, 21.976], [0.102, 5.826, 17.445], [7.203, 9.733, 20.245], [8.769, 6.711, 16.952], [9.087, 3.788, 13.695], [6.404, 6.893, 15.9], [2.039, 1.912, 19.148], [5.968, 5.043, 17.87], [1.026, 6.827, 16.003], [6.478, 1.14, 14.925], [1.274, 5.757, 14.151], [10.226, 4.551, 15.291], [2.61, 4.263, 14.542], [2.566, 2.28, 13.583], [3.853, 7.018, 16.56], [4.773, 1.79, 19.625], [3.682, 0.927, 12.335], [2.891, 3.099, 16.322], [0.044, 9.671, 15.191], [1.274, 1.879, 15.489]]}, "structure_after_r2SCAN": {"cell_angstrom": [10.5, 10.5, 29.0], "elements": "Si O O O O O O O O O Si Si O Si O O O O O Si O O Si Si Si O O Si O O O O O Si Si Si Si O O O Si O Si O O Si O Si O O O O O O O Si Si O O Si O Si Si O O Si O O O O O Si Hf Hf O Hf Hf O O O Hf O Hf O O O O O O O O O O O Hf Hf O O O O O O O O O O O Hf O O O Hf O Hf Hf O Hf O O Hf O Hf Hf O O Hf O O Hf O O Hf Hf O Hf O O O Hf O Hf O O Hf O O Yb O O O O Ra Yb O O Yb Ra Ra O Yb Ra O", "tags": "010010000000111110100001100110100011110101010110101010110010011000011110111212122212222222211122112221121221121212111212122211122111212111121221111111111111111111", "positions_angstrom": [[1.001, 0.464, 6.008], [0.746, 9.26, 9.694], [0.733, 9.462, 5.382], [10.414, 1.648, 5.667], [2.45, 8.464, 11.488], [9.079, 9.995, 8.346], [3.467, 5.588, 7.221], [7.79, 6.24, 5.02], [2.524, 7.428, 5.395], [0.857, 7.606, 7.333], [3.625, 1.691, 6.472], [9.263, 5.832, 5.603], [8.849, 1.434, 12.052], [3.532, 7.465, 12.186], [6.217, 1.727, 11.944], [8.258, 6.337, 11.284], [7.798, 3.822, 11.801], [1.061, 4.887, 7.57], [0.557, 10.297, 12.138], [0.24, 6.236, 7.963], [2.949, 3.075, 6.959], [9.174, 3.035, 7.7], [0.988, 7.881, 5.731], [7.323, 5.1, 10.831], [4.078, 4.714, 10.717], [4.939, 6.402, 5.072], [7.831, 2.153, 5.642], [10.477, 1.256, 11.643], [10.484, 6.278, 9.604], [4.55, 7.909, 7.152], [4.795, 1.789, 9.828], [6.599, 3.22, 7.7], [0.977, 0.293, 7.614], [2.572, 4.368, 7.833], [7.627, 2.234, 11.365], [0.055, 10.474, 8.898], [9.939, 6.381, 11.189], [7.178, 9.113, 10.234], [10.41, 6.859, 5.011], [3.413, 6.014, 11.396], [3.802, 6.824, 6.187], [7.793, 2.217, 9.785], [9.294, 2.764, 6.076], [7.951, 4.803, 9.368], [5.089, 1.95, 5.804], [5.631, 8.544, 10.436], [3.19, 4.326, 9.375], [7.906, 3.385, 8.677], [0.709, 2.438, 12.403], [3.947, 0.714, 7.706], [5.04, 8.078, 11.864], [9.305, 6.053, 7.227], [10.487, 1.194, 9.991], [6.349, 5.993, 7.182], [10.512, 5.357, 12.303], [4.639, 1.865, 11.431], [7.565, 9.588, 8.676], [6.233, 4.165, 5.246], [10.375, 7.854, 11.727], [6.339, 5.727, 5.576], [6.504, 0.295, 8.45], [4.965, 0.477, 8.91], [0.951, 8.961, 11.261], [2.498, 0.951, 5.56], [7.126, 8.416, 7.657], [6.422, 2.822, 6.113], [9.533, 4.225, 5.351], [5.717, 4.971, 10.69], [5.606, 7.232, 9.461], [4.013, 3.393, 11.698], [4.633, 9.657, 9.792], [5.906, 7.376, 7.888], [2.651, 4.175, 19.134], [9.389, 3.428, 19.64], [10.869, 7.123, 19.288], [9.478, 7.19, 23.353], [7.925, 5.27, 16.341], [2.475, 8.444, 21.768], [2.41, 6.193, 18.567], [2.478, 0.47, 21.963], [4.227, 9.856, 22.252], [5.977, 8.444, 21.77], [10.599, 2.75, 16.262], [0.73, 6.04, 23.776], [4.227, 3.233, 23.723], [9.478, 5.718, 21.966], [0.727, 8.48, 23.725], [5.976, 3.194, 21.767], [7.723, 3.232, 23.722], [7.727, 8.482, 23.728], [4.229, 0.793, 23.777], [4.154, 4.154, 17.768], [8.596, 9.278, 15.074], [1.522, 4.052, 17.297], [4.228, 4.605, 22.252], [0.727, 9.855, 22.254], [7.684, 4.118, 14.775], [7.401, 7.176, 19.661], [0.728, 3.232, 23.721], [7.726, 0.793, 23.781], [2.478, 3.195, 21.767], [0.798, 9.573, 20.164], [0.703, 4.395, 20.011], [4.228, 6.042, 23.779], [6.024, 8.655, 17.6], [9.476, 8.444, 21.77], [5.979, 0.469, 21.962], [6.06, 5.544, 19.537], [2.255, 9.3, 18.089], [5.976, 5.719, 21.963], [4.376, 4.491, 20.21], [7.727, 9.855, 22.256], [3.119, 7.265, 13.704], [2.479, 7.19, 23.35], [8.751, 0.502, 18.553], [4.378, 1.977, 14.847], [1.4, 0.575, 18.85], [9.476, 0.468, 21.967], [9.477, 4.122, 17.645], [5.978, 1.94, 23.35], [10.362, 1.622, 19.638], [9.477, 1.94, 23.352], [5.977, 7.19, 23.352], [7.726, 6.043, 23.776], [7.487, 0.215, 17.156], [7.875, 8.461, 16.618], [4.278, 9.787, 20.119], [0.728, 0.793, 23.777], [2.478, 1.942, 23.35], [9.466, 2.043, 14.862], [4.665, 7.11, 19.482], [5.857, 8.686, 19.542], [7.726, 4.606, 22.252], [9.308, 9.04, 18.081], [0.728, 4.606, 22.251], [7.904, 2.201, 19.039], [7.748, 4.582, 20.2], [10.555, 0.883, 17.325], [9.199, 8.03, 19.76], [2.48, 5.72, 21.96], [2.287, 8.022, 19.568], [4.223, 8.483, 23.722], [9.476, 3.194, 21.768], [0.546, 5.894, 17.505], [7.771, 9.799, 20.062], [9.208, 6.732, 17.028], [9.36, 3.714, 13.571], [6.984, 6.877, 15.697], [2.685, 2.057, 18.744], [6.552, 5.101, 17.732], [1.367, 6.826, 15.984], [6.904, 1.107, 14.801], [1.5, 5.768, 14.153], [10.467, 4.556, 15.123], [2.85, 4.29, 14.481], [2.738, 2.331, 13.533], [4.349, 6.788, 16.449], [5.386, 1.88, 19.447], [3.66, 0.908, 12.184], [3.323, 3.084, 16.239], [0.627, 9.61, 15.325], [1.674, 1.889, 15.395]]}, "run_times": ["melt and quench of 2 cells with the learned potential PET-MAD, 64 runs (162 atoms): 2,057 to 6,083 s each on 4 vCPUs (AMD EPYC, Intel Xeon).", "r²SCAN relaxation in VASP, 128 runs (162 atoms): 1,213 to 7,098 s each on 16 vCPUs (AMD EPYC, Intel Xeon).", "HSE06 single point in VASP, 4 runs (162 atoms): 1,849 to 2,240 s each on 16 vCPUs (AMD EPYC, Intel Xeon)."]}